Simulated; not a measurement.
{"formula": "Ba2Cu2O5", "space_group": "Pna2_1", "property": "Raman spectrum", "method": {"name": "harmonic modes at Γ, from force constants, Born charges and Raman tensors by perturbation theory in r²SCAN, with Placzek's formula for a powder's areas at 532 nm and 300 K, off resonance", "program": "The DFT code, with our own scripts for the modes, their symmetries and their areas", "known_error": "In our tests on 40 insulators, half of 110 measured Raman lines were met within 1.4%, and nine in ten within 7%; the line of largest area was the one that is measured strongest in 8 of 10 crystals (whose spectra we took from memory), and no efficiency was set against a measured one."}, "notes": ["Strongest means of largest area. Widths aren't calculated, and a narrow line may stand taller.", "Only a few kinds of bond are examined in naming a mode's motion, so it may also stretch others.", "Copper's filled 3d levels lie too high in r²SCAN, which often makes the gap far too narrow, so the electrons' response may be several times too large.", "Stability away from Γ wasn't calculated.", "The remaining notes are on the crystal's structure and ground state.", "In our tests on oxides and fluorides of Cu or Ag that is beyond divalent, the gap in r²SCAN was typically 45 to 65% narrower than HSE06's, which may itself be too wide."], "caution": "Some of these results are doubtful; see the notes after them.", "structure": {"cell": {"a": 10.596, "b": 4.125, "c": 13.91}, "sites": [["Ba", "4a", 0.0434, 0.1818, 0], ["Ba", "4a", 0.2088, 0.171, 0.3227], ["Cu", "4a", 0.0126, 0.3406, 0.708], ["Cu", "4a", 0.2346, 0.1569, 0.6188], ["O", "4a", 0.044, 0.6642, 0.331], ["O", "4a", 0.0819, 0.3274, 0.5865], ["O", "4a", 0.1255, 0.4425, 0.1624], ["O", "4a", 0.164, 0.1617, 0.7405], ["O", "4a", 0.2085, 0.672, 0.9964]], "relaxed_in": "r²SCAN", "starting_structure": "a calculated one from the Materials Project"}, "values": {"lines_allowed_by_symmetry": 105, "strongest_line_cm-1": 638, "strongest_line_percent_of_area": 37, "strongest_line_efficiency_1e-9_per_cm_per_sr": 2600, "total_efficiency_1e-9_per_cm_per_sr": 6900, "lines": [{"frequency_cm-1": 32, "symmetry": "A2", "area_percent_of_strongest": null, "kinetic_energy_and_motion": "Ba 53%, Cu 29%, O 18%"}, {"frequency_cm-1": 46, "symmetry": "B2", "area_percent_of_strongest": null, "kinetic_energy_and_motion": "Ba 75%"}, {"frequency_cm-1": 48, "symmetry": "A2", "area_percent_of_strongest": null, "kinetic_energy_and_motion": "Ba 75%"}, {"frequency_cm-1": 49, "symmetry": "A1", "area_percent_of_strongest": null, "kinetic_energy_and_motion": "Ba 48%, Cu 31%, O 21%"}, {"frequency_cm-1": 53, "symmetry": "A2", "area_percent_of_strongest": 1, "kinetic_energy_and_motion": "Ba 78%, O 16%"}, {"frequency_cm-1": 58, "symmetry": "B1", "area_percent_of_strongest": "<1", "kinetic_energy_and_motion": "Ba 82%"}, {"frequency_cm-1": 61, "symmetry": "A1", "area_percent_of_strongest": 3, "kinetic_energy_and_motion": "Ba 92%"}, {"frequency_cm-1": 63, "symmetry": "B1", "area_percent_of_strongest": 3, "kinetic_energy_and_motion": "Ba 80%"}, {"frequency_cm-1": 63, "symmetry": "A1", "area_percent_of_strongest": 11, "kinetic_energy_and_motion": "Ba 81%"}, {"frequency_cm-1": 66, "symmetry": "B2", "area_percent_of_strongest": "<1", "kinetic_energy_and_motion": "Ba 82%"}, {"frequency_cm-1": 68, "symmetry": "A2", "area_percent_of_strongest": 1, "kinetic_energy_and_motion": "Ba 86%"}, {"frequency_cm-1": 70, "symmetry": "B2", "area_percent_of_strongest": "<1", "kinetic_energy_and_motion": "Ba 86%"}, {"frequency_cm-1": 72, "symmetry": "A1", "area_percent_of_strongest": "<1", "kinetic_energy_and_motion": "Ba 86%"}, {"frequency_cm-1": 88, "symmetry": "B1", "area_percent_of_strongest": "<1", "kinetic_energy_and_motion": "Ba 94%"}, {"frequency_cm-1": 93, "symmetry": "A2", "area_percent_of_strongest": 1, "kinetic_energy_and_motion": "Ba 80%"}, {"frequency_cm-1": 95, "symmetry": "B1", "area_percent_of_strongest": "<1", "kinetic_energy_and_motion": "Ba 64%, Cu 21%"}, {"frequency_cm-1": 96, "symmetry": "B2", "area_percent_of_strongest": "<1", "kinetic_energy_and_motion": "Ba 75%"}, {"frequency_cm-1": 108, "symmetry": "A2", "area_percent_of_strongest": 2, "kinetic_energy_and_motion": "Ba 72%, Cu 15%"}, {"frequency_cm-1": 108, "symmetry": "B2", "area_percent_of_strongest": "<1", "kinetic_energy_and_motion": "Ba 76%"}, {"frequency_cm-1": 115, "symmetry": "B1", "area_percent_of_strongest": "<1", "kinetic_energy_and_motion": "Ba 43%, Cu 38%, O 19%"}, {"frequency_cm-1": 115, "symmetry": "A1", "area_percent_of_strongest": 2, "kinetic_energy_and_motion": "Ba 78%"}, {"frequency_cm-1": 120, "symmetry": "B1", "area_percent_of_strongest": "<1", "kinetic_energy_and_motion": "Ba 66%, Cu 18%, O 16%"}, {"frequency_cm-1": 122, "symmetry": "A1", "area_percent_of_strongest": "<1", "kinetic_energy_and_motion": "Cu 48%, Ba 31%, O 22%"}, {"frequency_cm-1": 126, "symmetry": "B1", "area_percent_of_strongest": "<1", "kinetic_energy_and_motion": "Cu 53%, O 26%, Ba 22%"}, {"frequency_cm-1": 127, "symmetry": "A2", "area_percent_of_strongest": "<1", "kinetic_energy_and_motion": "Ba 43%, Cu 39%, O 18%"}, {"frequency_cm-1": 127, "symmetry": "A1", "area_percent_of_strongest": "<1", "kinetic_energy_and_motion": "Cu 48%, Ba 27%, O 25%"}, {"frequency_cm-1": 129, "symmetry": "B2", "area_percent_of_strongest": "<1", "kinetic_energy_and_motion": "Ba 44%, Cu 41%, O 15%"}, {"frequency_cm-1": 139, "symmetry": "B2", "area_percent_of_strongest": 1, "kinetic_energy_and_motion": "Ba 43%, Cu 31%, O 26%"}, {"frequency_cm-1": 141, "symmetry": "A1", "area_percent_of_strongest": 6, "kinetic_energy_and_motion": "Ba 36%, Cu 34%, O 30%"}, {"frequency_cm-1": 145, "symmetry": "A2", "area_percent_of_strongest": "<1", "kinetic_energy_and_motion": "Ba 42%, Cu 35%, O 23%"}, {"frequency_cm-1": 147, "symmetry": "B1", "area_percent_of_strongest": "<1", "kinetic_energy_and_motion": "Cu 46%, Ba 31%, O 23%"}, {"frequency_cm-1": 150, "symmetry": "A1", "area_percent_of_strongest": 3, "kinetic_energy_and_motion": "Cu 45%, Ba 33%, O 22%"}, {"frequency_cm-1": 154, "symmetry": "B2", "area_percent_of_strongest": 3, "kinetic_energy_and_motion": "Cu 49%, O 37%"}, {"frequency_cm-1": 154, "symmetry": "B1", "area_percent_of_strongest": "<1", "kinetic_energy_and_motion": "Cu 49%, Ba 32%, O 20%"}, {"frequency_cm-1": 155, "symmetry": "A2", "area_percent_of_strongest": 6, "kinetic_energy_and_motion": "Cu 44%, O 33%, Ba 23%"}, {"frequency_cm-1": 171, "symmetry": "B2", "area_percent_of_strongest": 2, "kinetic_energy_and_motion": "O 62%, Cu 21%, Ba 17%"}, {"frequency_cm-1": 172, "symmetry": "A2", "area_percent_of_strongest": "<1", "kinetic_energy_and_motion": "O 57%, Cu 39%"}, {"frequency_cm-1": 175, "symmetry": "A1", "area_percent_of_strongest": 9, "kinetic_energy_and_motion": "O 73%, Cu 17%"}, {"frequency_cm-1": 177, "symmetry": "A2", "area_percent_of_strongest": "<1", "kinetic_energy_and_motion": "O 42%, Cu 32%, Ba 26%"}, {"frequency_cm-1": 179, "symmetry": "B2", "area_percent_of_strongest": "<1", "kinetic_energy_and_motion": "Cu 53%, O 42%"}, {"frequency_cm-1": 181, "symmetry": "B1", "area_percent_of_strongest": 2, "kinetic_energy_and_motion": "O 83%"}, {"frequency_cm-1": 192, "symmetry": "B1", "area_percent_of_strongest": "<1", "kinetic_energy_and_motion": "O 84%"}, {"frequency_cm-1": 193, "symmetry": "A1", "area_percent_of_strongest": "<1", "kinetic_energy_and_motion": "O 89%"}, {"frequency_cm-1": 198, "symmetry": "B2", "area_percent_of_strongest": 1, "kinetic_energy_and_motion": "O 66%, Cu 21%"}, {"frequency_cm-1": 199, "symmetry": "A2", "area_percent_of_strongest": 2, "kinetic_energy_and_motion": "O 72%, Cu 24%"}, {"frequency_cm-1": 215, "symmetry": "B2", "area_percent_of_strongest": 3, "kinetic_energy_and_motion": "O 75%, Cu 19%"}, {"frequency_cm-1": 215, "symmetry": "A2", "area_percent_of_strongest": 1, "kinetic_energy_and_motion": "O 77%, Cu 17%"}, {"frequency_cm-1": 240, "symmetry": "A1", "area_percent_of_strongest": 7, "kinetic_energy_and_motion": "O 73%, Cu 22%"}, {"frequency_cm-1": 251, "symmetry": "B1", "area_percent_of_strongest": "<1", "kinetic_energy_and_motion": "O 70%, Cu 28%"}, {"frequency_cm-1": 255, "symmetry": "A2", "area_percent_of_strongest": 10, "kinetic_energy_and_motion": "O 68%, Cu 30%"}, {"frequency_cm-1": 258, "symmetry": "B2", "area_percent_of_strongest": "<1", "kinetic_energy_and_motion": "O 70%, Cu 28%"}, {"frequency_cm-1": 258, "symmetry": "A1", "area_percent_of_strongest": 5, "kinetic_energy_and_motion": "O 54%, Cu 44%"}, {"frequency_cm-1": 259, "symmetry": "B1", "area_percent_of_strongest": "<1", "kinetic_energy_and_motion": "O 49%, Cu 49%"}, {"frequency_cm-1": 274, "symmetry": "B1", "area_percent_of_strongest": "<1", "kinetic_energy_and_motion": "O 94%"}, {"frequency_cm-1": 275, "symmetry": "B2", "area_percent_of_strongest": "<1", "kinetic_energy_and_motion": "Cu 64%, O 33%"}, {"frequency_cm-1": 276, "symmetry": "A2", "area_percent_of_strongest": 2, "kinetic_energy_and_motion": "Cu 65%, O 32%"}, {"frequency_cm-1": 279, "symmetry": "A1", "area_percent_of_strongest": 12, "kinetic_energy_and_motion": "Cu 51%, O 47%"}, {"frequency_cm-1": 284, "symmetry": "A1", "area_percent_of_strongest": "<1", "kinetic_energy_and_motion": "O 93%"}, {"frequency_cm-1": 285, "symmetry": "B1", "area_percent_of_strongest": "<1", "kinetic_energy_and_motion": "Cu 54%, O 44%"}, {"frequency_cm-1": 301, "symmetry": "A2", "area_percent_of_strongest": "<1", "kinetic_energy_and_motion": "O 74%, Cu 25%"}, {"frequency_cm-1": 302, "symmetry": "B2", "area_percent_of_strongest": "<1", "kinetic_energy_and_motion": "O 72%, Cu 27%"}, {"frequency_cm-1": 309, "symmetry": "A1", "area_percent_of_strongest": "<1", "kinetic_energy_and_motion": "O 71%, Cu 28%"}, {"frequency_cm-1": 310, "symmetry": "B1", "area_percent_of_strongest": "<1", "kinetic_energy_and_motion": "O 70%, Cu 30%"}, {"frequency_cm-1": 323, "symmetry": "A2", "area_percent_of_strongest": 2, "kinetic_energy_and_motion": "O 72%, Cu 27%"}, {"frequency_cm-1": 323, "symmetry": "B2", "area_percent_of_strongest": "<1", "kinetic_energy_and_motion": "O 72%, Cu 27%"}, {"frequency_cm-1": 338, "symmetry": "A2", "area_percent_of_strongest": "<1", "kinetic_energy_and_motion": "O 82%, Cu 17%"}, {"frequency_cm-1": 338, "symmetry": "B2", "area_percent_of_strongest": "<1", "kinetic_energy_and_motion": "O 83%, Cu 16%"}, {"frequency_cm-1": 349, "symmetry": "A1", "area_percent_of_strongest": 8, "kinetic_energy_and_motion": "O 68%, Cu 32%"}, {"frequency_cm-1": 360, "symmetry": "B1", "area_percent_of_strongest": "<1", "kinetic_energy_and_motion": "O 75%, Cu 24%"}, {"frequency_cm-1": 419, "symmetry": "B2", "area_percent_of_strongest": 1, "kinetic_energy_and_motion": "O 93%"}, {"frequency_cm-1": 419, "symmetry": "A2", "area_percent_of_strongest": "<1", "kinetic_energy_and_motion": "O 94%"}, {"frequency_cm-1": 422, "symmetry": "B1", "area_percent_of_strongest": "<1", "kinetic_energy_and_motion": "O 94%"}, {"frequency_cm-1": 433, "symmetry": "A1", "area_percent_of_strongest": "<1", "kinetic_energy_and_motion": "O 93%"}, {"frequency_cm-1": 447, "symmetry": "A2", "area_percent_of_strongest": "<1", "kinetic_energy_and_motion": "O 86%"}, {"frequency_cm-1": 447, "symmetry": "B2", "area_percent_of_strongest": "<1", "kinetic_energy_and_motion": "O 86%"}, {"frequency_cm-1": 457, "symmetry": "A1", "area_percent_of_strongest": 2, "kinetic_energy_and_motion": "O 76%, Cu 24%; stretches Cu–O"}, {"frequency_cm-1": 465, "symmetry": "B1", "area_percent_of_strongest": 2, "kinetic_energy_and_motion": "O 74%, Cu 26%"}, {"frequency_cm-1": 515, "symmetry": "A2", "area_percent_of_strongest": "<1", "kinetic_energy_and_motion": "O 99%; stretches Cu–O"}, {"frequency_cm-1": 515, "symmetry": "B2", "area_percent_of_strongest": "<1", "kinetic_energy_and_motion": "O 100%; stretches Cu–O"}, {"frequency_cm-1": 518, "symmetry": "B1", "area_percent_of_strongest": "<1", "kinetic_energy_and_motion": "O 98%; stretches Cu–O"}, {"frequency_cm-1": 525, "symmetry": "A1", "area_percent_of_strongest": "<1", "kinetic_energy_and_motion": "O 98%; stretches Cu–O"}, {"frequency_cm-1": 539, "symmetry": "A1", "area_percent_of_strongest": 15, "kinetic_energy_and_motion": "O 92%; stretches Cu–O"}, {"frequency_cm-1": 539, "symmetry": "B1", "area_percent_of_strongest": "<1", "kinetic_energy_and_motion": "O 92%; stretches Cu–O"}, {"frequency_cm-1": 540, "symmetry": "B2", "area_percent_of_strongest": "<1", "kinetic_energy_and_motion": "O 97%; stretches Cu–O"}, {"frequency_cm-1": 542, "symmetry": "A2", "area_percent_of_strongest": "<1", "kinetic_energy_and_motion": "O 98%; stretches Cu–O"}, {"frequency_cm-1": 597, "symmetry": "A1", "area_percent_of_strongest": "<1", "kinetic_energy_and_motion": "O 69%, Cu 31%; stretches Cu–O"}, {"frequency_cm-1": 603, "symmetry": "A2", "area_percent_of_strongest": "<1", "kinetic_energy_and_motion": "O 70%, Cu 30%; stretches Cu–O"}, {"frequency_cm-1": 605, "symmetry": "B2", "area_percent_of_strongest": "<1", "kinetic_energy_and_motion": "O 82%, Cu 18%; stretches Cu–O"}, {"frequency_cm-1": 605, "symmetry": "B1", "area_percent_of_strongest": "<1", "kinetic_energy_and_motion": "O 89%; stretches Cu–O"}, {"frequency_cm-1": 607, "symmetry": "A1", "area_percent_of_strongest": "<1", "kinetic_energy_and_motion": "O 95%; stretches Cu–O"}, {"frequency_cm-1": 610, "symmetry": "A1", "area_percent_of_strongest": 3, "kinetic_energy_and_motion": "O 78%, Cu 22%; stretches Cu–O"}, {"frequency_cm-1": 611, "symmetry": "A2", "area_percent_of_strongest": 10, "kinetic_energy_and_motion": "O 92%; stretches Cu–O"}, {"frequency_cm-1": 612, "symmetry": "B2", "area_percent_of_strongest": "<1", "kinetic_energy_and_motion": "O 78%, Cu 22%; stretches Cu–O"}, {"frequency_cm-1": 619, "symmetry": "B1", "area_percent_of_strongest": "<1", "kinetic_energy_and_motion": "O 81%, Cu 19%; stretches Cu–O"}, {"frequency_cm-1": 622, "symmetry": "A2", "area_percent_of_strongest": 4, "kinetic_energy_and_motion": "O 80%, Cu 20%; stretches Cu–O"}, {"frequency_cm-1": 624, "symmetry": "B2", "area_percent_of_strongest": 1, "kinetic_energy_and_motion": "O 83%, Cu 17%; stretches Cu–O"}, {"frequency_cm-1": 624, "symmetry": "B1", "area_percent_of_strongest": 2, "kinetic_energy_and_motion": "O 82%, Cu 18%; stretches Cu–O"}, {"frequency_cm-1": 638, "symmetry": "A1", "area_percent_of_strongest": 100, "kinetic_energy_and_motion": "O 89%; stretches Cu–O"}, {"frequency_cm-1": 644, "symmetry": "B1", "area_percent_of_strongest": "<1", "kinetic_energy_and_motion": "O 84%; stretches Cu–O"}, {"frequency_cm-1": 646, "symmetry": "A1", "area_percent_of_strongest": 2, "kinetic_energy_and_motion": "O 70%, Cu 30%; stretches Cu–O"}, {"frequency_cm-1": 650, "symmetry": "B2", "area_percent_of_strongest": "<1", "kinetic_energy_and_motion": "O 74%, Cu 26%; stretches Cu–O"}, {"frequency_cm-1": 651, "symmetry": "A2", "area_percent_of_strongest": "<1", "kinetic_energy_and_motion": "O 74%, Cu 26%; stretches Cu–O"}, {"frequency_cm-1": 669, "symmetry": "B1", "area_percent_of_strongest": "<1", "kinetic_energy_and_motion": "O 71%, Cu 29%; stretches Cu–O"}, {"frequency_cm-1": 673, "symmetry": "B2", "area_percent_of_strongest": "<1", "kinetic_energy_and_motion": "O 79%, Cu 21%; stretches Cu–O"}, {"frequency_cm-1": 674, "symmetry": "A2", "area_percent_of_strongest": 2, "kinetic_energy_and_motion": "O 79%, Cu 21%; stretches Cu–O"}], "optical_modes_by_where_symmetry_allows_them": {"Raman": "27A2", "Raman and infrared": "26A1 + 26B1 + 26B2"}, "mean_electronic_permittivity": 5.14}, "ground_state": {"method": "r²SCAN", "program": "dft", "energy_above_hull_meV_per_atom": 28, "magnetic_order": "none"}, "notes_on_the_results": {"notes": ["Its lines under 50 cm⁻¹ aren't counted among the strongest, in the shares or in the efficiencies. They lie close to the laser's own line, and their areas go nearly as the inverse square of an unsure frequency. As calculated, and in percent of the strongest line above 50 cm⁻¹, those areas are under 1 at 32, under 1 at 46, under 1 at 48 and under 1 at 49 cm⁻¹.", "In the vibration at 638 cm⁻¹, with the largest move of an atom taken as 0.1 Å, the first-order changes of length include −0.04 to +0.11 Å for Cu–O (1.81 to 1.85 Å long, and changing most at 1.82) and −0.09 to 0.00 Å for Ba–O (2.57 to 2.76 Å long, and changing most at 2.69).", "For the three strongest lines above 50 cm⁻¹, the sites with at least 15% of the kinetic energy are: O4 (38%) and O2 (26%) in the A1 line at 638 cm⁻¹; O2 (38%) and O4 (35%) in the A1 line at 539 cm⁻¹; Cu1 (26%), Cu2 (25%), O5 (24%) and O1 (20%) in the A1 line at 279 cm⁻¹. An element's sites are numbered in the structure's order.", "With a least direct gap of only 1.34 eV in r²SCAN, the Raman strengths are rough, and in our test a gap of 1.2 eV gave ZnO the wrong strongest line. They grow fast as a gap narrows, so any error in the gap shows in them, and a laser of 2.33 eV that is near the real gap, or above it, gives other strengths, by resonance.", "Polar modes are given at their transverse frequencies, with only the Raman area that is scattered within about 15 cm⁻¹ of those. Their longitudinal and oblique waves scatter at other frequencies, up to 683 cm⁻¹, and are left out of the lines, the total and the shares.", "The remaining notes are on the crystal's structure and ground state.", "Learned potentials relaxed some other structures of this formula and put them higher, and DFT didn't calculate them, so one may still be lower."]}, "run_times": {"this_property": ["r²SCAN DFPT Γ-point phonons, permittivity and Born charges with their ground state (36 atoms, 48 k-points, further k-points of its own for the field's response): 4.2 min on 16 vCPUs (AMD EPYC).", "r²SCAN DFPT Raman tensors and χ⁽²⁾ with their ground state (36 atoms, 36 k-points, further k-points of its own for the field's response): 9.1 min on 16 vCPUs (Intel Xeon).", "Together these used 3.6 vCPU-hours."]}}